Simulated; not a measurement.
{"series": "Films of PdIn (space group Pm-3m) with diffuse faces", "what_changes": "the face and the current's direction", "about": "These values are gathered from the members' own records, and the series may have further members that aren't given here. A pair of members is compared in the methods that have both. The methods disagree on it if two put it in opposite orders, each by more than any stated margin, and it's otherwise too close to tell if one is within that margin. Signs are counted likewise. A percentage is null where the mean size is within the margin. Agreement between methods doesn't show that they're right.", "quantities": [{"quantity": "the resistivity at 10 nm and 295 K, in µΩ cm", "methods_and_checks": ["Plane-wave PAW DFT, on perfect crystals, each at its functional's own 0 K lattice. Each film or square line is a flawless single crystal at 295 K, with the bulk's bands, and with walls that are assumed to scatter every electron diffusely. Grain boundaries, liners, surface states and confinement are left out, so the narrowest widths only show that model's limit. It's solved in the relaxation-time approximation, in which each state takes the transport time of the nearest patch of the Fermi surface in the bulk's full Boltzmann solution for scattering by phonons. A mean is over 192 evenly spread orientations, as for long grains in series. This model passed its lab check on elemental metals' films. With diffuse faces the main method differed from 16 measured rises in resistivity of thin single-crystal films, of 6 elemental metals and nearly all from one laboratory, by 39% on average (12 too low), where our limit for passing is 50%, and gave about half of the one magnet's. It differed from 12 less certain values by a factor of 1.5 on average. An earlier study of this model missed a stricter limit on more films. Lines are unchecked. No compound has a firm check. The indices count a conventional cell whose a, b and c are 3.27, 3.27 and 3.27 Å."], "members": [{"member": "(001), with the current along [100]", "r²SCAN": 15.8, "PBEsol": 17.3, "RPBE": 23.5, "r²SCAN with spin–orbit coupling": 16.1}, {"member": "(001), with the current at right angles to [100]", "r²SCAN": 15.8, "PBEsol": 17.3, "RPBE": 23.5, "r²SCAN with spin–orbit coupling": 16.1}, {"member": "(110), with the current along [001]", "r²SCAN": 14.5, "PBEsol": 16.4, "RPBE": 22.9, "r²SCAN with spin–orbit coupling": 14.8}, {"member": "(110), with the current at right angles to [001]", "r²SCAN": 13.8, "PBEsol": 15.7, "RPBE": 23.4, "r²SCAN with spin–orbit coupling": 14.0}, {"member": "(111), with the current along [10-1]", "r²SCAN": 14.7, "PBEsol": 16.3, "RPBE": 23.5, "r²SCAN with spin–orbit coupling": 14.9}, {"member": "(111), with the current at right angles to [10-1]", "r²SCAN": 14.7, "PBEsol": 16.3, "RPBE": 23.5, "r²SCAN with spin–orbit coupling": 14.9}], "agreement": {"margin": 0.1, "all methods": {"on_each_member's_sign": {"agree": 6, "disagree": 0}, "on_each_pair's_order": {"agree": 2, "disagree": 1, "too_close_to_tell": 12}}, "PBEsol against r²SCAN": {"on_each_member's_sign": {"agree": 6, "disagree": 0}, "on_each_pair's_order": {"agree": 11, "disagree": 0, "too_close_to_tell": 4}, "mean_difference": 1.67, "mean_absolute_difference_as_percent_of_the_mean_size": 11.2, "mean_absolute_difference_in_changes_between_members_as_percent_of_their_mean_size": 23.0}, "RPBE against r²SCAN": {"on_each_member's_sign": {"agree": 6, "disagree": 0}, "on_each_pair's_order": {"agree": 4, "disagree": 1, "too_close_to_tell": 10}, "mean_difference": 8.5, "mean_absolute_difference_as_percent_of_the_mean_size": 57.1, "mean_absolute_difference_in_changes_between_members_as_percent_of_their_mean_size": 95.0}, "r²SCAN with spin–orbit coupling against r²SCAN": {"on_each_member's_sign": {"agree": 6, "disagree": 0}, "on_each_pair's_order": {"agree": 11, "disagree": 0, "too_close_to_tell": 4}, "mean_difference": 0.25, "mean_absolute_difference_as_percent_of_the_mean_size": 1.7, "mean_absolute_difference_in_changes_between_members_as_percent_of_their_mean_size": 6.5}}}]}